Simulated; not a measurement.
{"material": "amorphous Zr₅₅Al₂₇Ni₁₈", "nominal_atomic_percent": {"Al": 27.0, "Ni": 18.0, "Zr": 55.0}, "how_its_cells_were_made": "The learned potential PET-MAD-S 1.6 cooled 6 melts of about 100 atoms (starting temperature 2100 to 2400 K) at 23 to 26 K/ps, with its pressure corrected to DFT's, to 45% of their starting temperature, and then to 300 K in a few ps. VASP, in r²SCAN at one k-point, without spin, then relaxed each glass's atoms and volume at 0 K. So fast a quench leaves more disorder than a real glass has, and the composition may really crystallise or unmix.", "cell": "Number 3 of 6. One cell's values scatter about the glass's.", "atoms_in_the_cell": {"Al": 26, "Ni": 18, "Zr": 54}, "structure": {"method": "A learned potential's quench, relaxed in r²SCAN by VASP.", "cubic_cell_side_angstrom": 12.265, "positions_angstrom": {"Al": [[7.37, 2.55, 1.65], [5.31, 10.89, 7.29], [2.61, 2.09, 8.1], [0.37, 1.12, 9.1], [6.84, 0.19, 8.92], [11.37, 2.91, 0.48], [7.13, 8.95, 2.22], [11.61, 11.0, 2.24], [0.66, 9.0, 6.73], [6.65, 0.97, 6.44], [1.42, 10.47, 10.34], [12.04, 6.46, 6.67], [3.87, 0.23, 2.84], [9.06, 5.23, 10.55], [6.75, 8.57, 6.58], [11.64, 5.19, 11.12], [2.33, 4.27, 1.75], [8.25, 3.85, 3.77], [5.65, 7.27, 10.77], [4.23, 5.07, 4.81], [5.12, 5.31, 9.06], [1.72, 8.67, 2.61], [2.44, 0.73, 11.25], [3.36, 6.73, 2.06], [9.94, 7.69, 2.04], [11.39, 0.94, 3.74]], "Ni": [[4.75, 0.92, 8.11], [10.29, 2.81, 5.08], [7.83, 6.5, 2.94], [5.21, 6.57, 6.7], [10.64, 5.99, 8.94], [9.18, 10.89, 3.2], [2.95, 4.29, 9.09], [1.49, 6.21, 11.67], [5.4, 7.37, 0.97], [8.8, 2.82, 11.74], [0.06, 4.3, 5.7], [3.06, 6.7, 9.71], [2.28, 9.08, 8.59], [7.82, 3.06, 6.07], [9.99, 2.74, 2.58], [4.43, 12.06, 0.28], [2.45, 3.86, 6.38], [10.46, 7.04, 12.01]], "Zr": [[9.61, 0.77, 1.18], [7.57, 6.63, 8.58], [3.06, 8.42, 11.69], [3.84, 5.28, 11.77], [6.19, 10.75, 4.57], [4.39, 2.39, 0.92], [0.55, 4.2, 8.37], [6.7, 11.94, 2.02], [7.54, 3.04, 8.82], [5.42, 7.58, 4.16], [10.34, 5.84, 4.25], [7.88, 7.23, 0.09], [4.98, 3.41, 6.93], [10.54, 2.78, 9.95], [2.09, 10.96, 0.9], [4.61, 8.38, 8.49], [6.84, 0.96, 11.58], [6.63, 4.29, 11.6], [4.3, 11.21, 10.01], [1.48, 3.3, 11.21], [10.81, 10.96, 5.49], [9.78, 1.3, 7.33], [11.9, 12.24, 11.68], [1.46, 11.31, 4.3], [9.97, 8.21, 7.15], [8.53, 0.89, 4.27], [0.48, 7.5, 9.47], [1.24, 1.3, 1.75], [0.45, 1.67, 6.2], [12.17, 9.01, 0.09], [11.69, 8.55, 4.14], [2.7, 6.34, 7.17], [9.25, 12.17, 10.29], [5.76, 4.99, 2.33], [11.31, 10.82, 8.61], [4.59, 2.48, 10.14], [6.11, 9.95, 12.08], [9.82, 8.5, 10.11], [3.78, 0.58, 5.72], [12.19, 3.69, 3.22], [7.2, 9.62, 9.48], [9.35, 4.85, 1.22], [8.44, 10.92, 7.03], [2.12, 11.41, 7.58], [9.88, 4.45, 7.09], [1.57, 6.08, 4.3], [2.65, 2.7, 4.12], [9.22, 10.14, 0.54], [3.32, 9.17, 5.48], [5.73, 2.31, 4.02], [4.38, 9.69, 2.32], [7.18, 5.61, 5.59], [0.24, 6.29, 1.57], [8.65, 8.64, 4.5]]}}, "density": {"method": "The volume that VASP's r²SCAN gave after the learned potential's quench.", "known_error": "Against 31 measured amorphous metals it was 3% high on average, and its root-mean-square error in a change was 9%.", "g_per_cm3": 6.02}, "resistivity": {"method": "Calculated by the Kubo–Greenwood formula, in r²SCAN without spin, by our plane-wave PAW DFT code, at 500 eV on a shifted 3×3×3 mesh. The formula's delta function is broadened to a half-width of 0.1 eV at 1/e of its height. The conductivity is averaged over the axes. The structure is VASP's relaxed one, with no thermal motion, so the temperature enters only by the Fermi function. Spin–orbit coupling, localisation beyond the cell, and a real sample's impurities, voids and surfaces are left out.", "known_error": "It narrowly missed our bar on 93 measured amorphous metals with under 40% of Mn, Fe and Co. It was about 10% low on average, and the root-mean-square error of the logarithm was 26% (32% among films), against 53% for one constant. By a split made afterwards, the 71 that are based on transition metals give 21% against 28%, with 83% of clearly different pairs in the right order, where our bar is 85%. All ten that measure over 300 µΩ cm came out at 0.4 to 0.7 of that. Only one of the 93 held nitrogen, and none was a boride or phosphide of an early transition metal.", "cautions": ["Some of these results are doubtful; see the notes after them."], "at_300_k_microohm_cm": 201.0, "at_other_broadenings_microohm_cm": {"0.05 eV": 219.0, "0.2 eV": 190.0, "0.4 eV": 179.0}, "notes_on_the_results": {"cautions": ["In this cell, the program found no broadening at which the conductivity is level at 300 K.", "The ten checked alloys that were calculated at over 200 µΩ cm came out at 0.5 to 1.4 of their measured values, and mostly too low."]}}, "density_of_states": {"method": "Our sums over the same levels, in r²SCAN without spin, by our plane-wave PAW DFT code, each broadened by exp(−x²/s²) with s = 0.15 eV, and counting both spins.", "known_error": "It wasn't checked against measurements. A measured Sommerfeld coefficient is larger than the bare one, by the electrons' coupling to vibrations and spins.", "at_the_fermi_level_per_ev_and_atom": 0.81}, "run_times": ["r²SCAN ground state and Kubo–Greenwood sums in our DFT code (98 atoms): 215 s on 16 vCPUs (AMD EPYC)."]}